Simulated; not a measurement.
{"formula": "MnCo3", "space_group": "P4/mmm", "property": "magnetic moments under pressure", "method": {"name": "r²SCAN, from cells of slightly less and more volume with the shape and atoms relaxed, at 0 K", "program": "dft", "known_error": "In our tests of r²SCAN on three strongly magnetic metals, the net moment's fall with pressure was within 12% of the measured one in two of them, but three times too small in YFe₂, and in 29 crystals whose d ln m/d ln V was 1 or more, another meta-GGA found no magnetic order in half, and typically differed by a factor of two in the rest."}, "notes": ["The remaining notes are on the crystal's structure and ground state.", "r²SCAN puts the magnetic metals Cr, Fe and Co too low in energy beside many of their compounds, so one that has been made can seem unstable, most of all where that element is among its competing phases.", "r²SCAN can give a metal moments that are too large, or that the real one lacks, and can choose the wrong order."], "structure": {"cell": {"a": 2.833, "c": 5.775}, "sites": [["Mn", "1a", 0, 0, 0], ["Co", "1b", 0, 0, 0.5], ["Co", "2h", 0.5, 0.5, 0.2647]], "relaxed_in": "r²SCAN", "starting_structure": "a calculated one from the Alexandria database"}, "values": {"log_moment_slope_with_log_volume": 0.46, "hydrostatic_bulk_modulus_GPa": 173}, "ground_state": {"method": "r²SCAN", "program": "dft", "energy_above_hull_meV_per_atom": 3, "magnetic_order": "ferromagnetic"}, "notes_on_the_results": {"notes": ["With 2% less and more volume (steps of 0.02 in ln V), and the shape and atoms relaxed, in the same magnetic order, the pressure changes by +3.62 and −3.30 GPa, which is a bulk modulus of 173 GPa. Each 1% of volume changes a by 0.33% and c by 0.34%.", "The integral of the spin density's size, which is 2.52 μB per atom, changes by −0.94% when squeezed and by +0.90% when stretched, so d ln m/d ln V is 0.46. The net moment changes by −0.077 and +0.073 μB per formula unit."]}, "run_times": {"this_property": ["r²SCAN relaxation in a fixed cell, 5 runs (4 atoms, 4,536 k-points, spin-polarised): from 10 s to 23 s (both of those: 1 step) on 16 vCPUs, summing to 84 s."]}}